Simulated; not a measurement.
{"formula": "MgPd2Zn2", "space_group": "P4/mbm", "property": "Bader charges", "method": {"name": "r²SCAN, with Bader's analysis of the density", "program": "our DFT code", "known_error": "In our tests on over 100 crystals, our DFT code's and VASP's mean charges of an element differed by 0.01 e in the median, and by about 0.3 e at most, in perchlorates, where our DFT code's match a calculation with all the electrons."}, "notes": ["A Bader charge is not an oxidation state: in a salt it's usually smaller, and in an alloy it also counts how the atoms share the space.", "Our own script averages the atoms' charges, and gives any maximum of the density on a bond between two like atoms of a non-metal or metalloid to those atoms.", "Electrons between the atoms, as in an electride, count as an atom's unless the density has a maximum there."], "structure": {"cell": {"a": 7.278, "c": 2.918}, "sites": [["Mg", "2a", 0, 0, 0], ["Pd", "4g", 0.1483, 0.6483, 0], ["Zn", "4h", 0.3515, 0.8515, 0.5]], "relaxed_in": "r²SCAN", "starting_structure": "a calculated one from the Alexandria database"}, "values": {"mean_charges_e": {"Mg": 1.51, "Pd": -0.96, "Zn": 0.2}, "mean_basin_volumes_Å3": {"Mg": 7.1, "Pd": 21.1, "Zn": 14.0}}, "ground_state": {"method": "r²SCAN", "program": "our DFT code", "energy_above_hull_meV_per_atom": 85, "magnetic_order": "none"}, "run_times": {"this_property": ["Our DFT code, r²SCAN single point with Bader charges (10 atoms, 550 k-points): 30 s on 4 vCPUs (Intel Xeon)."]}}